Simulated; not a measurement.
{"formula": "YMg2Ga9", "space_group": "P4/mmm", "property": "relaxed structure and formation energy", "method": {"name": "r²SCAN", "program": "dft", "known_error": "On alloys and other crystals with few anions or none in our tests, it missed measured formation enthalpies by 0.05 eV per atom and volumes by 1.5% on average. Its competing phases and elements may have used any of our builds. Put on one zero, their energies agreed within 0.13 meV per atom in nine of ten, but about one magnetic run in fifty ended in another state."}, "notes": ["A learned potential took the relaxation's first steps, and DFT finished it. No distortion of lower symmetry was looked for, except any that an order of spins or orbitals brings, so the crystal may be unstable against one.", "The hull is built from a list of measured and predicted phases of these elements, in the same method. Most of those were relaxed by a learned potential and then loosely by DFT, which in a few left the potential's cell as it was.", "In our tests the cohesive energies of 22 transition metals missed by 0.4 eV per atom on average, and a compound carries its elements' errors in proportion.", "The states at the Fermi level are averaged over about 0.1 eV.", "A label such as Ga1 counts that element's sites, in the structure's order.", "The formation energy is relative to hcp Y (ferromagnetic in r²SCAN, unlike the real metal; the moments lower that metal by about 40 meV per Y atom), hcp Mg and α-Ga.", "Our list of phases has no other structure of this formula, so none was compared."], "structure": {"cell": {"a": 4.171, "c": 12.556}, "sites": [["Y", "1a", 0, 0, 0], ["Mg", "2g", 0, 0, 0.336], ["Ga", "1c", 0.5, 0.5, 0], ["Ga", "2e", 0, 0.5, 0.5], ["Ga", "2h", 0.5, 0.5, 0.3336], ["Ga", "4i", 0, 0.5, 0.1766]], "relaxed_in": "r²SCAN", "before_relaxation": {"source": "a calculated one from the Alexandria database", "space_group": "P4/mmm", "cell": {"a": 4.235, "c": 12.625}, "sites": [["Y", "1a", 0, 0, 0], ["Mg", "2g", 0, 0, 0.3359], ["Ga", "1c", 0.5, 0.5, 0], ["Ga", "2e", 0, 0.5, 0.5], ["Ga", "2h", 0.5, 0.5, 0.3328], ["Ga", "4i", 0, 0.5, 0.1759]]}}, "values": {"formation_energy_eV_per_atom": -0.191, "energy_above_hull_meV_per_atom": 87, "cohesive_energy_eV_per_atom": 2.95, "band_gap_eV": 0.0, "states_at_fermi_level_per_eV_per_atom": 0.37, "unenhanced_sommerfeld_coefficient_mJ_per_K2_per_mol_of_atoms": 0.86, "density_g_per_cm3": 5.81, "volume_Å3_per_atom": 18.21, "magnetic_order": "none", "dimensions_of_bonding": 3, "is_polar": false, "nearest_neighbours_Å": {"Ga–Ga": 2.87, "Mg–Ga": 2.89, "Y–Ga": 2.95}, "neighbours": {"Y": "12 Ga (4 at 2.95 and 8 at 3.04 Å) [cuboctahedron]", "Mg": "12 Ga (4 at 2.89, 4 at 2.93 and 4 at 2.95 Å) [cuboctahedron]", "Ga1": "4 Y at 2.95 Å and 8 Ga at 3.04 Å [cuboctahedron]", "Ga2": "4 Mg at 2.93 Å and 8 Ga at 2.95 Å [cuboctahedron]", "Ga3": "8 Ga (4 at 2.87 and 4 at 2.95 Å) and 4 Mg at 2.95 Å [cuboctahedron]", "Ga4": "8 Ga (2 at 2.87, 4 at 2.95 and 2 at 3.04 Å), 2 Mg at 2.89 Å and 2 Y at 3.04 Å [cuboctahedron]"}, "lowest_mixture_of_other_formulas": [{"formula": "Mg2Ga5", "space_group": "I4/mmm", "share_of_atoms": 0.583, "formation_energy_eV_per_atom": -0.137, "structure_is_from": "the Materials Project"}, {"formula": "YGa6", "space_group": "P4/nbm", "share_of_atoms": 0.233, "formation_energy_eV_per_atom": -0.345, "structure_is_from": "the Materials Project"}, {"formula": "Y3Ga8", "space_group": "C2/m", "share_of_atoms": 0.183, "formation_energy_eV_per_atom": -0.64, "structure_is_by_analogy": true}], "energy_above_that_mixture_meV_per_atom": 87}, "notes_on_the_results": {"notes": ["The relaxed crystal is itself among the listed phases, one from Alexandria.", "No moments survive from a start with parallel spins."]}, "run_times": {"relaxation_and_ground_state": ["The learned potential PET-MAD, first guess at the structure, which DFT may not use (12 atoms): 12 s on 4 vCPUs (Intel Xeon).", "r²SCAN single point, 4 runs (12 atoms): from 8 s (144 k-points, light settings) to 17 s (392 k-points) on 4 vCPUs (AMD EPYC), summing to 55 s.", "r²SCAN relaxation, 2 runs (12 atoms, 5 steps): 10 s (243 k-points) and 12 s (392 k-points) on 16 vCPUs (AMD EPYC).", "r²SCAN single point with band energies (12 atoms, 196 k-points, bands at 121 k-points): 10 s on 16 vCPUs (AMD EPYC).", "Together these used 13 vCPU-minutes."]}}